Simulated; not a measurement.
{"formula": "GeTaF7", "space_group": "P2_1/m", "property": "spin–orbit splittings at the band edges", "method": {"name": "r²SCAN with spin–orbit coupling", "program": "dft", "known_error": "In our tests on 11 semiconductors with no atom heavier than tellurium, r²SCAN's split-off energies were typically 5% under the measured ones (in Carrier and Wei, arXiv:cond-mat/0403409), while its gaps are usually too narrow, and its spin splittings have had only one test against measurement (Sakano et al., arXiv:1205.3005)."}, "notes": ["The bands, and so the gap, were made self-consistent with spin–orbit coupling, with no atom moved.", "The crystal has an inversion, which with time reversal keeps every level twofold, so no band's spins are split.", "Coordinates of k are in the reciprocal axes of the conventional cell.", "The remaining notes are on the crystal's structure and ground state.", "The gap of a halide in r²SCAN+rVV10 is typically 25 to 35% too narrow, by our tests."], "structure": {"cell": {"a": 4.964, "b": 7.149, "c": 6.554, "beta": 92.58}, "sites": [["Ge", "2e", 0.1206, 0.25, 0.1687], ["Ta", "2e", 0.5538, 0.25, 0.6975], ["F", "2e", 0.3775, 0.25, 0.3977], ["F", "2e", 0.4289, 0.25, 1.0021], ["F", "2e", 0.8414, 0.25, 0.5228], ["F", "4f", 0.2088, 0.5635, 0.1592], ["F", "4f", 0.3137, 0.0485, 0.6944]], "relaxed_in": "r²SCAN+rVV10", "starting_structure": "a guess, made by putting other elements into another crystal's structure, and relaxing or resizing it with learned potentials"}, "values": {"r²SCAN_gap_without_the_coupling_eV": 4.88, "r²SCAN_gap_with_the_coupling_eV": 4.8, "valence_top_at": "near k = (0.21, 0, −0.25)", "conduction_bottom_at": "zone-boundary point k = (0.5, 0, −0.5)", "valence_spin_splitting_meV": 0, "valence_spin_splitting_coefficient_α_eV_Å": 0, "conduction_spin_splitting_meV": 0, "conduction_spin_splitting_coefficient_α_eV_Å": 0}, "ground_state": {"method": "r²SCAN+rVV10", "program": "dft", "energy_above_hull_meV_per_atom": 5, "magnetic_order": "none"}, "notes_on_the_results": {"notes": ["Without the coupling, neither edge is a threefold level that lies clear of the other bands, so no split-off energy is given."]}, "run_times": {"this_property": ["r²SCAN single point (18 atoms, 40 k-points): 7 s on 4 vCPUs (AMD EPYC).", "r²SCAN single point (18 atoms, 180 k-points): 10 s on 16 vCPUs (AMD EPYC).", "r²SCAN single point with band energies (18 atoms, 40 k-points, bands at 110 k-points): 8 s on 16 vCPUs (AMD EPYC).", "r²SCAN single point with band energies, 2 runs (18 atoms, 40 k-points): 8 s (bands at 11 k-points) and 11 s (bands at 38 k-points) on 4 vCPUs (AMD EPYC).", "r²SCAN+SOC single point with band energies (18 atoms, 40 k-points, with a search for the band edges over many further k-points): 14 s on 16 vCPUs (AMD EPYC).", "Together these used 10 vCPU-minutes."]}}